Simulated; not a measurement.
{"formula": "Ba3Zn", "space_group": "P4/mmm", "property": "Bader charges", "method": {"name": "r²SCAN, with Bader's analysis of the density", "program": "our DFT code", "known_error": "In our tests on over 100 crystals, our DFT code's and VASP's mean charges of an element differed by 0.01 e in the median, and by about 0.3 e at most, in perchlorates, where our DFT code's match a calculation with all the electrons."}, "notes": ["Sites are numbered by element in the order of the structure's list, and are given only where an element's atoms differ by 0.05 e or more.", "A Bader charge is not an oxidation state: in a salt it's usually smaller, and in an alloy it also counts how the atoms share the space.", "Our own script averages the atoms' charges, and gives any maximum of the density on a bond between two like atoms of a non-metal or metalloid to those atoms.", "The remaining notes are on the crystal's structure and ground state.", "r²SCAN can give a metal moments that are too large, or that the real one lacks, and can choose the wrong order."], "caution": "Some of these results are doubtful; see the notes after them.", "values": {"mean_charges_e": null}, "structure": {"cell": {"a": 4.205, "c": 11.154}, "sites": [["Ba", "1a", 0, 0, 0], ["Ba", "2h", 0.5, 0.5, 0.3304], ["Zn", "1b", 0, 0, 0.5]], "relaxed_in": "r²SCAN", "starting_structure": "a calculated one from the Alexandria database"}, "ground_state": {"method": "r²SCAN", "program": "our DFT code", "energy_above_hull_meV_per_atom": 14, "magnetic_order": "ferromagnetic", "kind_of_order_is_decided_in_this_method": false}, "notes_on_the_results": {"notes": ["A run for this analysis departs from the ground state's: a moment differs by 0.15 μB. So one of the two isn't converged, or they are in different states. For that reason its figures, which follow, don't count as the crystal's values.", "Bader charges, in e, as each element's mean: Ba +0.49 and Zn −1.46.", "Where an element's atoms differ, their charges by site are: Ba1 −0.07 and Ba2 +0.77.", "The atoms' regions have mean volumes, in Å³, of: Ba 50.6 and Zn 45.4.", "The remaining notes are on the crystal's structure and ground state.", "The magnetic order is undecided, since a rougher run with opposed spins, which are slight within the atomic spheres, ended near or below parallel spins and wasn't followed up."]}, "run_times": {"this_property": ["Our DFT code, r²SCAN single point with Bader charges, 2 runs (4 atoms, 1,024 k-points, spin-polarised): 87 to 89 s each on 4 vCPUs (AMD EPYC)."]}}